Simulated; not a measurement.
{"formula": "SrMgAsH", "space_group": "P4/nmm", "property": "Bader charges", "method": {"name": "r²SCAN, with Bader's analysis of the density", "program": "our DFT code", "known_error": "In our tests on over 100 crystals, our DFT code's and VASP's mean charges of an element differed by 0.01 e in the median, and by about 0.3 e at most, in perchlorates, where our DFT code's match a calculation with all the electrons."}, "notes": ["A Bader charge is not an oxidation state: in a salt it's usually smaller, and in an alloy it also counts how the atoms share the space.", "Our own script averages the atoms' charges, and gives any maximum of the density on a bond between two like atoms of a non-metal or metalloid to those atoms.", "The remaining notes are on the crystal's structure and ground state.", "The gap in r²SCAN is typically 20 to 30% too narrow, by our tests."], "structure": {"origin_choice": 2, "cell": {"a": 4.278, "c": 9.008}, "sites": [["Sr", "2c", 0.25, 0.25, 0.3561], ["Mg", "2a", 0.75, 0.25, 0], ["As", "2c", 0.25, 0.25, 0.8237], ["H", "2b", 0.75, 0.25, 0.5]], "relaxed_in": "r²SCAN", "starting_structure": "a calculated one, made by putting other elements into a structure from the Materials Project or the Crystallography Open Database and relaxing it with the learned potential PET-OMat"}, "values": {"mean_charges_e": {"Sr": 1.5, "Mg": 1.58, "As": -2.32, "H": -0.76}, "mean_basin_volumes_Å3": {"Sr": 19.8, "Mg": 6.5, "As": 43.4, "H": 12.8}}, "ground_state": {"method": "r²SCAN", "program": "our DFT code", "energy_above_hull_meV_per_atom": 10, "magnetic_order": "none"}, "run_times": {"this_property": ["Our DFT code, r²SCAN single point with Bader charges (8 atoms, 216 k-points): 10 s on 4 vCPUs (Intel Xeon)."]}}